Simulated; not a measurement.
{"formula": "K2NaNpF6", "space_group": "P2_1/c", "property": "magnetic ground state among collinear orders", "method": {"name": "r²SCAN+U (U = 1 eV on Np)", "program": "dft", "known_error": "Our tests don't give its error for the magnetic order of a compound of Np or Pu, and it can choose the wrong order, or give one to a crystal that really has none."}, "notes": ["The moments are spins alone, and a site's is that within a sphere whose radius is about 0.4 of its atom's shortest bond.", "The values with spin–orbit coupling rest on a further run, with no atom moved and the spins started along c. All the others leave it out. A small change in an actinide's spin doesn't show that the coupling matters little.", "The moments on neptunium are the spins alone, without the orbital moment, which opposes the spin and is usually as large or larger. The real moments on neptunium, and their order, may be quite different, or they may vanish.", "With spin–orbit coupling a gap in r²SCAN+U is usually too narrow, so it needn't be nearer the real one than the gap without."], "caution": "Some of these results are doubtful; see the notes after them.", "structure": {"cell": {"a": 6.149, "b": 6.448, "c": 10.701, "beta": 124.69}, "sites": [["K", "4e", 0.2389, 0.0536, 0.7554], ["Na", "2a", 0, 0, 0], ["Np", "2d", 0.5, 0, 0.5], ["F", "4e", 0.1453, 0.2053, 0.4416], ["F", "4e", 0.2538, 0.7028, 0.4513], ["F", "4e", 0.3507, 0.0467, 0.2493]], "relaxed_in": "r²SCAN+U (U = 1 eV on Np)", "starting_structure": "a calculated one from the Alexandria database"}, "values": {"magnetic_order": "ferromagnetic", "kind_of_order_is_decided_in_this_method": false, "net_moment_μB_per_formula_unit": 4.0, "magnetisation_T": 0.27, "site_moments_μB": {"Np": 3.43}, "with_spin_orbit": {"sizes_of_spin_moments_μB": {"Np": 3.31}, "net_spin_moment_μB_per_formula_unit": 3.89}, "without_it_on_the_same_k_points": {"sizes_of_spin_moments_μB": {"Np": 3.43}, "net_spin_moment_μB_per_formula_unit": 4.0}}, "ground_state": {"method": "r²SCAN+U", "program": "dft", "energy_above_hull_meV_per_atom": 67}, "notes_on_the_results": {"notes": ["The lowest orders that were compared lie within 1 meV per magnetic atom of each other, so in this method the crystal would order only below about 10 K, if at all, unless other pairs of spins couple more strongly.", "The magnetic order is undecided, since the lowest states are too close to rank with confidence. One of them has opposed spins and no net moment, and the values are for another.", "This is the lowest state found from eight collinear starts. The gap depends on the order: in r²SCAN+U and on the same k-points, another state, with opposed spins and no net moment, has a gap that is 0.08 eV wider.", "The electrons with a U may settle in several states, and this is the lowest that a search found in this cell."]}}